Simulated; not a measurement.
{"formula": "W5Cr", "space_group": "Cmmm", "property": "electric field gradients and quadrupole couplings", "method": {"name": "r²SCAN", "program": "dft", "known_error": "In our tests on 74 crystals, 83 quadrupole couplings of various elements lay typically 10% from the measured ones, and within 25% four times in five, though small ones can be far off."}, "notes": ["The gradients are for atoms at rest. Vzz is the tensor's principal value of largest size. A coupling is the size of eQVzz/h, for the isotope's tabulated quadrupole moment Q (Stone, IAEA, INDC(NDS)-0833, 2021). A site's number counts its element's sites in the structure's order.", "Spin–orbit coupling is left out, which can move the gradients at and beside W. In our tests it moved some heavy elements' by next to nothing, and Bi's in Bi₂Se₃ by over half.", "We haven't compared a gradient at W1, W2 and W3 with measurement, so the known error doesn't cover it.", "The remaining notes are on the crystal's structure and ground state.", "r²SCAN puts the magnetic metals Cr, Fe and Co too low in energy beside many of their compounds, so one that has been made can seem unstable, most of all where that element is among its competing phases."], "caution": "Some of these results are doubtful; see the notes after them.", "values": {"sites": {"W1": {"Vzz_1e21_V_per_m2": -7.41, "asymmetry": 0.57}, "W2": {"Vzz_1e21_V_per_m2": 3.95, "asymmetry": 0.62}, "W3": {"Vzz_1e21_V_per_m2": -2.09, "asymmetry": 0.07}, "Cr": {"Vzz_1e21_V_per_m2": 1.01, "asymmetry": 0.05, "Vzz_axis": "along c", "isotope": "53Cr", "quadrupole_coupling_size_MHz": 3.66, "highest_NQR_line_MHz": 1.83}}}, "structure": {"cell": {"a": 4.422, "b": 13.227, "c": 3.126}, "sites": [["W", "2a", 0, 0, 0], ["W", "4i", 0, 0.3371, 0], ["W", "4j", 0, 0.1655, 0.5], ["Cr", "2c", 0.5, 0, 0.5]], "relaxed_in": "r²SCAN", "starting_structure": "a calculated one from the Alexandria database"}, "ground_state": {"method": "r²SCAN", "program": "dft", "energy_above_hull_meV_per_atom": 92, "magnetic_order": "none"}, "notes_on_the_results": {"notes": ["By Löwdin's projections, Cr's d orbitals hold 5.20 electrons, and dxy + dx²−y² − (dxz + dyz)/2 − dz² is +0.03, with z along the axis of Vzz. These counts move charge from anions to cations, so they compare only between sites with like neighbours, and to about 0.03 electron. A positive imbalance makes Vzz more positive, but uneven p orbitals, which aren't counted, often outweigh it.", "At W1, W2 and W3, a coarser mesh of k-points may change the gradient by up to a quarter, or by 0.04 × 10²¹ V/m² where it is small."]}, "run_times": {"this_property": ["r²SCAN single point with electric field gradients (6 atoms, 4,160 k-points): 14 s on 16 vCPUs (AMD EPYC).", "r²SCAN single point with electric field gradients (6 atoms, 1,950 k-points): 34 s on 4 vCPUs (AMD EPYC).", "r²SCAN single point (6 atoms, 972 k-points): 26 s on 4 vCPUs (AMD EPYC).", "Together these used 7.7 vCPU-minutes."]}}